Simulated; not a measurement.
{"formula": "LaYAu3", "space_group": "Cmcm", "property": "Bader charges", "method": {"name": "r²SCAN, with Bader's analysis of the density", "program": "our DFT code", "known_error": "In our tests on over 100 crystals, our DFT code's and VASP's mean charges of an element differed by 0.01 e in the median, and by about 0.3 e at most, in perchlorates, where our DFT code's match a calculation with all the electrons."}, "notes": ["Sites are numbered by element in the order of the structure's list, and are given only where an element's atoms differ by 0.05 e or more.", "A Bader charge is not an oxidation state: in a salt it's usually smaller, and in an alloy it also counts how the atoms share the space.", "Our own script averages the atoms' charges, and gives any maximum of the density on a bond between two like atoms of a non-metal or metalloid to those atoms.", "Electrons between the atoms, as in an electride, count as an atom's unless the density has a maximum there.", "The values leave out spin–orbit coupling."], "values": {"mean_charges_e": {"La": 1.66, "Y": 1.77, "Au": -1.14}, "charges_of_unlike_sites_e": {"Au1": -1.05, "Au2": -0.89, "Au3": -1.49}, "mean_basin_volumes_Å3": {"La": 22.1, "Y": 15.8, "Au": 27.9}}, "structure": {"cell": {"a": 3.788, "b": 28.526, "c": 4.504}, "sites": [["La", "4c", 0, 0.0735, 0.25], ["Y", "4c", 0, 0.7936, 0.25], ["Au", "4c", 0, 0.3758, 0.25], ["Au", "4c", 0, 0.4725, 0.25], ["Au", "4c", 0, 0.6872, 0.25]], "relaxed_in": "r²SCAN", "starting_structure": "a calculated one from the Alexandria database"}, "ground_state": {"method": "r²SCAN", "program": "our DFT code", "energy_above_hull_meV_per_atom": 1, "magnetic_order": "none"}, "run_times": {"this_property": ["Our DFT code, r²SCAN single point with Bader charges (10 atoms, 495 k-points): 17 s on 16 vCPUs (AMD EPYC)."]}}